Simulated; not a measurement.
{"formula": "ScNi2Ga2", "space_group": "I4/mmm", "property": "optical response and colour of a metal", "method": {"name": "r²SCAN", "program": "dft", "known_error": "In our tests on 21 metals, its reflectance near 633 nm missed the measured one by 4 percentage points in the median, but by 19 to 28 in copper, TiN and AuAl₂, and in an earlier test by 38 in VN."}, "notes": ["The spectrum is that of independent particles, without local fields or spin–orbit coupling. The free electrons' damping isn't calculated, but taken as 0.1 eV. The transitions between bands are smeared by 0.1 eV, and their lifetimes, which would smooth peaks and dips, are left out.", "A reflectance is a flat surface's at normal incidence, and the colour is that of its mirror reflection in daylight. They and ε are means over polarisations. The film is free-standing and has that mean ε, and the sunlight is AM1.5G. The sphere is far smaller than the wavelength, and a value for a range is a mean over photon energy. The dip is the lowest clear local minimum from 390 to 750 nm, and its place is only rough.", "The lowest plasmon is taken as the first energy at which ε₁ rises through zero with an ε₂ under 2, or under 5 if that zero is sharp. The strongest peak of energy loss can lie far higher. Over 8 eV ε₁ often grazes zero, so the plasmon can be many eV wide, and another zero could have counted. Its energy hasn't been tested against measurement."], "structure": {"cell": {"a": 3.816, "c": 20.376}, "sites": [["Sc", "4e", 0, 0, 0.1237], ["Ni", "4d", 0, 0.5, 0.25], ["Ni", "4e", 0, 0, 0.4313], ["Ga", "4c", 0, 0.5, 0], ["Ga", "4e", 0, 0, 0.3187]], "relaxed_in": "r²SCAN", "starting_structure": "a calculated one from the Alexandria database"}, "values": {"unscreened_plasma_energy_of_free_electrons_eV": 4.52, "least_unscreened_plasma_energy_over_polarisations_eV": 3.61, "polarisation_of_plasmon_and_onset": "across c", "lowest_plasmon_eV": 14.6, "interband_onset_eV": null, "reflectance_percent": {"450 nm": 44, "550 nm": 45, "633 nm": 55, "650 nm": 56}, "permittivity_at_633_nm": {"ε1": -4.5, "ε2": 13}, "dip_in_reflectance": {"wavelength_nm": 500, "reflectance_percent": 41}, "interband_ε2": {"0.5 eV": 86, "0.75 eV": 42, "1 eV": 36, "1.25 eV": 17, "1.5 eV": 15, "2 eV": 12, "3 eV": 13, "5 eV": 6.8}, "plasmonic_quality_−ε1/ε2_at_633_nm": 0.34, "colour_CIELAB": {"L*": 74, "a*": 7, "b*": 4, "C*": 8}, "sunlight_absorbed_by_an_opaque_piece_percent": 39, "daylight_through_a_10_nm_film_percent": 38, "width_of_hyperbolic_range_eV": 0.0, "absorption_of_a_small_sphere_in_water_um2_per_um3": {"400 to 700 nm": 20, "700 to 1350 nm": 6.3}, "mean_interband_ε2_from_800_to_2500_nm": 34}, "ground_state": {"method": "r²SCAN", "program": "dft", "energy_above_hull_meV_per_atom": 84, "magnetic_order": "none"}, "notes_on_the_results": {"notes": ["The free electrons' plasma energy is 4.52 eV (4.9 across c and 3.6 along c). The plasmon is given for light polarised across c, where the crystal conducts best. That polarisation's ε₁ first rises through zero at 2.25 eV, but with an ε₂ of 9.9 that is too damped to count as a plasmon. The lowest zero that is sharp, or has little loss, is the plasmon at 14.60 eV.", "Up to 8 eV, the mean ε₂ of the transitions between bands has local peaks of 14 at 3.3 eV and 8.2 at 5.9 eV. For light polarised across c, the ε₂ of the transitions between bands is already over 1 at 0.3 eV, the lowest energy that is looked at, so no onset is given. A clear window, in which it stays under 1 just above the plasmon, is looked for only where the plasmon lies under 5 eV.", "At 633 nm, depending on the polarisation, it reflects 53% across c and 59% along c, a contrast of 6 points.", "The absorption of a small sphere of it in water has no strong, clear peak between 0.5 and 5 eV, but rises to 67 μm² per μm³ by 5 eV. The sphere's plasmon needs ε₁ near −3.5 and a small ε₂.", "From 5.04 eV to 5.86 eV, ε₁ is negative for one polarisation and positive for another, and that is the widest of several such stretches. But to count as hyperbolic it has to be larger in size than ε₂ in both, and no such range is 0.05 eV wide. Within that stretch it comes nearest at 5.68 eV, where ε is 0.51 + 7.3i across c and −0.99 + 7.6i along c."]}, "run_times": {"this_property": ["r²SCAN single point with independent-particle optics (10 atoms, 512 k-points, 152 bands, k·p interpolation between the k-points): 2.5 min on 4 vCPUs (Intel Xeon)."]}}